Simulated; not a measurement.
{"formula": "Ca2Au3Sn", "space_group": "Fmmm", "property": "Mössbauer parameters", "of": {"nucleus": "119Sn"}, "method": {"name": "r²SCAN", "program": "dft", "known_error": "In our tests its isomer shifts missed 27 measured ones by 0.12 mm/s on average, and its splittings were typically a quarter off, and too large for tin(II)."}, "notes": ["The parameters are for atoms at rest. Velocities are for the γ ray of 23.87 keV. The splitting has the sign of eQVzz, for the excited level's tabulated quadrupole moment Q of −132 mb (Stone, IAEA, INDC(NDS)-0833, 2021).", "The isomer shift is against CaSnO₃ or SnO₂, from the density at the nucleus by a straight line that is fitted to the measured shifts of 27 sites. How well it ranks similar crystals hasn't been tested.", "Spin–orbit coupling is left out, which can move the gradients at and beside Au and Sn. In our tests it moved some heavy elements' by next to nothing, and Bi's in Bi₂Se₃ by over half."], "values": {"sites": {"Sn": {"isomer_shift_mm_per_s": 2.01, "quadrupole_splitting_mm_per_s": -1.41, "Vzz_1e21_V_per_m2": 17.0, "asymmetry": 0.09, "Vzz_axis": "along a"}}}, "structure": {"cell": {"a": 7.226, "b": 9.443, "c": 16.425}, "sites": [["Ca", "8f", 0.25, 0.25, 0.25], ["Ca", "8g", 0.2379, 0, 0], ["Au", "8i", 0, 0, 0.1681], ["Au", "16m", 0, 0.248, 0.4165], ["Sn", "8i", 0, 0, 0.3346]], "relaxed_in": "r²SCAN", "starting_structure": "a calculated one from the Alexandria database"}, "ground_state": {"method": "r²SCAN", "program": "dft", "energy_above_hull_meV_per_atom": 58, "magnetic_order": "none"}, "notes_on_the_results": {"notes": ["By Löwdin's projections, Sn's valence shell holds 1.53 s and 3.29 p electrons, of which the p orbital along the axis of Vzz holds 1.01 electrons, and the two across it 1.14 each on average. These counts move charge from anions to cations, so they compare only between sites with like neighbours, and to about 0.03 electron. In our tests an imbalance of under 0.2 electron followed the gradient poorly. In a few test crystals an s electron was worth about +3.6 mm/s of shift, and a p electron −0.4."]}, "run_times": {"this_property": ["r²SCAN single point with electric field gradients, 2 runs (12 atoms): 16 s (320 k-points) and 28 s (720 k-points) on 16 vCPUs (Intel Xeon).", "r²SCAN single point (12 atoms, 320 k-points): 10 s on 16 vCPUs (AMD EPYC).", "Together these used 14 vCPU-minutes."]}}